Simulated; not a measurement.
{"formula": "CdZnO2", "space_group": "P3m1", "property": "lattice thermal conductivity", "of": {"temperature_K": 600}, "method": {"name": "the phonons' Boltzmann equation with three-phonon, four-phonon and isotope scattering, and wave-like tunnelling between branches, on forces from r²SCAN", "program": "The DFT code, phono3py 4.13 and FourPhonon 1.3, with our own scripts for the force constants", "known_error": "In our tests near 300 K, some in PBEsol, crystals that were too anharmonic for this method or had imaginary modes came out at 0.3 to 4 times the measured value."}, "notes": ["Cd and Zn are ordered here on sites with like surroundings, over which a real sample may mix them at random. The conductivity is the ordered model's. Scattering by disorder is left out, so the disordered alloy's may be several times lower, above all where it mixes unlike masses.", "Wavevectors q are in the reciprocal axes of the conventional cell.", "The remaining notes are on the crystal's structure and ground state.", "The gap of an oxide of Zn, Cd, In or tetravalent Sn in r²SCAN is often half the real one."], "caution": "Some of these results are doubtful; see the notes after them.", "structure": {"cell": {"a": 3.381, "c": 5.623}, "sites": [["Cd", "1a", 0, 0, 0], ["Zn", "1b", "1/3", "2/3", 0.4928], ["O", "1a", 0, 0, 0.391], ["O", "1b", "1/3", "2/3", 0.8371]], "relaxed_in": "r²SCAN", "starting_structure": "a calculated one from the Materials Project"}, "values": {"conductivity_W_per_m_K": null}, "ground_state": {"method": "r²SCAN", "program": "dft", "energy_above_hull_meV_per_atom": 92, "magnetic_order": "none"}, "notes_on_the_results": {"notes": ["The conductivity isn't settled, since in displacements as large as thermal motion's at 600 K the cubic forces are 32.8% of the harmonic ones, and we trust force constants of the lattice at rest only up to 30%. Its phonons' widths are on average 4.2% of their frequencies. The fitted force constants give no imaginary phonon.", "The solution itself came to 5.03 W/(m K), as a mean over directions. That and the figures below may be far off, and count as no values. In our tests, crystals that were too anharmonic mostly came out at 0.4 to 0.9 times their measured conductivities, but CuI at 4 times. The force constants were fitted to the forces in 150 randomly displaced supercells, with Born charges found by perturbation theory with r²SCAN.", "By direction, the solution came to 5.49 W/(m K) in the plane of a and b, and 4.12 along c.", "The heat capacity is 2.83 MJ/(m³ K). In displacements as large as classical thermal motion's, the cubic forces are 33% of the harmonic ones. The strongest bonds set that figure, which says little of a loosely held atom. Over all the modes, most of which carry little heat, the phonons' widths are on average 4.2% of their frequencies. Four-phonon collisions make 29% of the scattering of those that carry the heat.", "Half of the heat is carried by phonons below 62 cm⁻¹, and nine tenths below 149, in a spectrum that reaches 577 and whose widest gap runs from 229 to 320. Half is carried by free paths of over 11 nm, in modes that hold 3.3% of the heat capacity. Half is carried by phonons that are faster than 2.0 km/s, and half by those that live longer than 5.7 ps. These medians follow whichever modes still carry the heat, so more scattering can raise them.", "By frequency, in steps of 20 cm⁻¹ from zero, the shares of the heat are 9, 23, 15, 18, 11, 8, 4, 3, 3 and 2%, with 4% above 200. By branch, counted from the lowest at each wavevector, the first 6 carry 21, 28, 23, 9, 15 and 1%, and the other 6 together 3%.", "These are the 8 modes with the largest shares of the heat on this mesh of 3,971 wavevectors, each with its number of equivalent wavevectors, its frequency, speed and lifetime, and their joint share: branch 3 at q = (1/19, 0, 0), ×6, 29 cm⁻¹, 4.7 km/s, 52 ps, 5.1%; branch 1 at q = (1/19, 0, 0), ×6, 11 cm⁻¹, 2.0 km/s, 130 ps, 2.3%; branch 3 at q = (0, 0, 1/11), ×2, 32 cm⁻¹, 5.8 km/s, 38 ps, 1.9%; branch 2 at q = (1/19, 0, 1/11), ×6, 18 cm⁻¹, 3.4 km/s, 44 ps, 1.9%; branch 3 at q = (0, 1/19, 1/11), ×6, 40 cm⁻¹, 4.8 km/s, 19 ps, 1.6%; branch 3 at q = (1/19, 0, 1/11), ×6, 39 cm⁻¹, 4.7 km/s, 19 ps, 1.6%; branch 2 at q = (0, 1/19, 1/11), ×6, 16 cm⁻¹, 3.4 km/s, 33 ps, 1.4%; branch 3 at q = (1/19, 1/19, 1/11), ×12, 56 cm⁻¹, 4.2 km/s, 9.7 ps, 1.1%. The modes nearest Γ also stand for the longer waves that the mesh misses, so their shares, and those of the lowest frequencies, depend on the mesh. The four-phonon rates are sampled at random, so the lifetime and share of a mode that is scattered mostly that way can be far off.", "It would be 50% higher without four-phonon scattering, 1% higher with one isotope of each element, and 5% lower by relaxation times, which treat every collision as resisting the flow. Tunnelling between modes gives 4% of it, or 0.18 W/(m K), which is left out of the shares of the heat above. Our own correction for the longest sound waves, which phono3py's mesh samples poorly, gives 8% of the conductivity. In grains of 100 nm, whose walls scatter every phonon, it is 3.95 W/(m K), or 79% as much. That includes 0.18 W/(m K) of tunnelling, which was calculated again with the walls' scattering added to the modes' widths. Of the heat in those grains, tunnelling aside, half is carried below 72 cm⁻¹ and nine tenths below 166, and the lowest three branches carry 66%. With tunnelling, the conductivity within such a grain is 4.40 W/(m K) along a, 4.40 along b and 3.04 along c. Tunnelling isn't calculated again for the mean values without four-phonon scattering and with one isotope of each element, but is held at 0.18 W/(m K).", "By the fitted force constants, the lowest optical mode at Γ is 65 cm⁻¹, moving the atoms mostly perpendicular to c, with 52% of its kinetic energy on Zn, 36% on Cd and 13% on O; and the lowest mode of the waves that double the cell, at A, is 34 cm⁻¹, moving the atoms mostly perpendicular to c, with 66% of its kinetic energy on Cd, 21% on Zn and 13% on O. Under 40 cm⁻¹ the fit can be off by tens of cm⁻¹, and can hide a weak instability. A mode can be low because its atoms are heavy, so these shares needn't show which atom is held most loosely.", "At 600 K its phonons are strongly damped. Heat then also shifts their frequencies, which is left out, and can change the value by a third or more.", "A separate calculation of its harmonic spectrum, by frozen waves, found no imaginary mode at its own wavevectors.", "The remaining notes are on the crystal's structure and ground state.", "Another structure of this formula, one from Alexandria in space group Pna2_1, lies 51 meV per atom below the crystal."]}, "run_times": {"this_property": ["Drawing of randomly displaced supercells: 1 s on 4 vCPUs (AMD EPYC).", "r²SCAN single point, 140 runs: from 8 s (20 atoms, 60 k-points) to 39 s (32 atoms, 120 k-points) on 16 vCPUs (AMD EPYC), summing to 32 min.", "r²SCAN single point, 14 runs (16 atoms): from 15 s (4×4×4 k-mesh) to 26 s (80 k-points) on 4 vCPUs (AMD EPYC), summing to 4.5 min.", "r²SCAN DFPT permittivity and Born charges with their ground state (4 atoms, 847 k-points, further k-points of its own for the field's response): 23 s on 16 vCPUs (AMD EPYC).", "phono3py and FourPhonon, phonon Boltzmann transport with three-phonon scattering and randomly sampled four-phonon processes, after a fit of force constants to given forces (4 atoms, 3,971 three-phonon q-points): 3.8 min on 16 vCPUs (Intel Xeon).", "Together these used 10 vCPU-hours."]}}